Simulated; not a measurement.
{"formula": "Ba2SrCr2O8", "space_group": "P1", "property": "magnetic ground state among collinear orders", "method": {"name": "r²SCAN+U (U = 1 eV on Cr)", "program": "dft", "known_error": "On oxides and halides with a U in our tests, it told rightly whether a magnet has a net moment or is an antiferromagnet in 158 of 184, missed measured ordered moments by 0.3 μB on average, and gave an order to 10 of 11 that really have none. Its competing phases and elements may have used one too. Put on one zero, their energies agreed within 0.13 meV per atom in nine of ten, but about one magnetic run in fifty ended in another state."}, "notes": ["The moments are spins alone, and a site's is that within a sphere whose radius is about 0.4 of its atom's shortest bond.", "A label such as Cr1 counts that element's sites, in the structure's order.", "With a U, an order of the d orbitals can distort a crystal far more than it really does."], "caution": "Some of these results are doubtful; see the notes after them.", "values": {"magnetic_order": "ferromagnetic", "kind_of_order_is_decided_in_this_method": true, "net_moment_μB_per_formula_unit": 2.0, "magnetisation_T": 0.12, "site_moments_μB": {"Cr1": 0.78, "Cr2": 0.77}, "list_of_orders": [{"order": "parallel spins", "energy_meV_per_magnetic_atom": 0}, {"order": "spins opposed in none of the Cr1–Cr2 pairs at 3.87 Å, half at 4.53 Å and none at 4.55 Å", "energy_meV_per_magnetic_atom": 1.4}, {"order": "spins opposed in none of the Cr1–Cr2 pairs at 3.87 Å, half at 4.53 Å and all at 4.55 Å", "energy_meV_per_magnetic_atom": 1.5}, {"order": "spins opposed in none of the Cr1–Cr2 pairs at 3.87 Å, all at 4.53 Å and all at 4.55 Å", "energy_meV_per_magnetic_atom": 1.6}, {"order": "spins opposed in all of the Cr1–Cr2 pairs at 3.87 Å, none at 4.53 Å and none at 4.55 Å", "energy_meV_per_magnetic_atom": 4.8}]}, "structure": {"cell": {"a": 5.683, "b": 5.692, "c": 7.711, "alpha": 68.42, "beta": 68.71, "gamma": 60.28}, "sites": [["Ba", "1a", 0, 0, 0], ["Ba", "1a", 0.2246, 0.197, 0.3861], ["Sr", "1a", 0.409, 0.4112, 0.7709], ["Cr", "1a", 0.6116, 0.6117, 0.164], ["Cr", "1a", 0.7955, 0.7971, 0.6108], ["O", "1a", 0.4494, 0.9774, 0.6959], ["O", "1a", 0.4743, 0.4846, 0.0744], ["O", "1a", 0.4918, 0.9637, 0.076], ["O", "1a", 0.5023, 0.5382, 0.4042], ["O", "1a", 0.8427, 0.8922, 0.3717], ["O", "1a", 0.8859, 0.4478, 0.6887], ["O", "1a", 0.9622, 0.4737, 0.0801], ["O", "1a", 0.9832, 0.8762, 0.6916]], "relaxed_in": "r²SCAN+U (U = 1 eV on Cr)", "starting_structure": "a calculated one, made by putting other elements into a structure from the Materials Project or the Crystallography Open Database and relaxing it with the learned potential PET-OMat"}, "ground_state": {"method": "r²SCAN+U", "program": "dft", "energy_above_hull_meV_per_atom": 7}, "notes_on_the_results": {"notes": ["By their coarse meshes of k-points, the list's energies can be several meV off.", "The crystal's relaxation began in space group R3m with 13 atoms in the primitive cell, and didn't keep that symmetry.", "This is the lowest state found from 18 collinear starts. The list's distances and energies, per Cr, are from rougher runs with fewer k-points, on the structure relaxed from parallel spins. With the full k-points, and relaxed only where that promised a gain, the best other state lies 1.4 meV per Cr higher. The list leaves out further states, from +2.3 up.", "The electrons with a U may settle in several states, and this is the lowest that a search found in this cell. The orbitals with a U have less symmetry than the starting structure, and the atoms were free to follow. A run that starts from free atoms' orbitals, with high parallel spins, ends instead in a metal. That lies 13 meV per atom above the lowest state that a search of the orbitals finds, with both on a starting guess that a learned potential had relaxed and DFT hadn't.", "In our tests on oxides of tetravalent or pentavalent Cr, so narrow a gap in r²SCAN with a U was typically a quarter of HSE06's. So it may be several times too narrow, though the only one that we could set against measurement was too wide."]}}